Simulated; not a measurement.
{"material": "amorphous Hf₆₇Nb₃₃ oxide", "nominal_atomic_percent": {"Hf": 21.17, "Nb": 10.43, "O": 68.4}, "how_its_cells_were_made": "The learned potential PET-MAD-S 1.6 cooled 6 melts of about 99 atoms (starting temperature 4400 to 4500 K) at 96 to 98 K/ps, with its pressure corrected to DFT's, to 45% of their starting temperature, and then to 300 K in a few ps. VASP, in r²SCAN+rVV10 without spin, then relaxed each glass's atoms and volume at 0 K. Springs kept the hot anions from pairing. So fast a quench leaves more disorder than a real glass has, and the composition may really crystallise or unmix.", "cell": "Number 4 of 6. One cell's values scatter about the glass's.", "atoms_in_the_cell": {"Hf": 21, "Nb": 10, "O": 67}, "structure": {"method": "A learned potential's quench, last relaxed in r²SCAN+rVV10 by our DFT code.", "cubic_cell_side_angstrom": 10.613, "positions_angstrom": {"Hf": [[2.24, 0.5, 4.7], [1.02, 8.23, 4.19], [4.09, 4.17, 9.72], [8.96, 5.38, 1.23], [5.59, 3.64, 1.95], [2.52, 1.74, 1.0], [8.27, 8.71, 0.96], [5.39, 10.29, 10.38], [1.72, 5.27, 1.66], [7.13, 6.01, 3.69], [10.42, 3.14, 10.14], [5.72, 0.27, 7.0], [6.79, 7.88, 6.35], [7.3, 5.87, 9.0], [9.13, 9.46, 7.74], [1.1, 6.6, 9.1], [7.32, 2.6, 9.3], [4.23, 8.61, 4.38], [5.9, 1.35, 4.09], [0.13, 3.05, 3.23], [2.37, 5.27, 5.17]], "Nb": [[5.72, 4.23, 6.37], [2.6, 2.4, 7.62], [10.11, 2.05, 6.74], [9.76, 6.65, 6.57], [8.53, 1.11, 1.62], [4.98, 7.07, 0.89], [2.54, 8.58, 1.4], [0.37, 10.13, 10.08], [3.08, 9.19, 7.64], [9.01, 10.04, 4.34]], "O": [[2.14, 3.84, 6.52], [6.12, 1.09, 8.82], [4.29, 5.02, 5.56], [4.31, 3.46, 7.78], [10.17, 3.15, 5.2], [9.31, 9.04, 9.76], [10.37, 5.5, 7.89], [0.23, 5.46, 0.1], [8.24, 7.24, 7.85], [0.09, 8.05, 7.58], [9.23, 0.47, 6.2], [4.32, 0.13, 4.27], [1.95, 10.11, 8.73], [8.82, 1.76, 10.32], [2.43, 5.14, 9.31], [1.98, 4.37, 3.51], [1.33, 7.3, 2.34], [2.41, 9.43, 3.24], [6.05, 7.55, 4.44], [2.95, 7.09, 4.5], [4.7, 2.8, 3.48], [5.39, 5.81, 2.28], [8.76, 2.64, 7.82], [8.29, 6.25, 5.39], [4.38, 0.89, 0.92], [9.81, 10.24, 1.17], [0.73, 1.38, 10.57], [1.2, 3.38, 1.11], [6.04, 6.21, 7.17], [8.82, 8.6, 5.85], [8.27, 6.82, 10.52], [9.46, 2.91, 1.63], [3.63, 3.88, 1.12], [7.29, 10.59, 0.46], [6.8, 4.12, 8.06], [3.93, 8.7, 0.03], [7.86, 9.98, 2.75], [8.2, 7.02, 2.32], [7.46, 4.52, 2.25], [4.97, 8.92, 6.32], [1.74, 1.67, 3.07], [3.66, 0.9, 6.87], [10.27, 0.32, 8.47], [5.44, 5.91, 9.96], [6.3, 8.4, 0.41], [9.41, 1.23, 3.44], [7.12, 9.51, 7.68], [2.49, 9.26, 5.74], [0.61, 6.49, 5.32], [4.65, 9.8, 8.55], [0.68, 2.76, 8.32], [1.96, 10.3, 0.88], [1.12, 8.22, 10.43], [1.37, 1.41, 6.29], [4.38, 8.27, 2.37], [8.5, 4.34, 10.02], [6.94, 10.48, 5.15], [10.39, 5.04, 2.65], [9.77, 8.51, 3.51], [3.11, 6.56, 0.8], [2.99, 2.36, 9.58], [2.68, 7.46, 8.03], [6.73, 4.33, 4.83], [5.91, 2.15, 6.0], [6.87, 1.91, 2.36], [5.89, 3.31, 10.57], [0.43, 10.16, 4.67]]}}, "density": {"method": "The volume that VASP's r²SCAN+rVV10 gave after the learned potential's quench.", "known_error": "It was 4% from the measured density (root mean square) in 45 oxide glasses and dense films.", "g_per_cm3": 7.99}, "thermal_conductivity": {"method": "Calculated by the harmonic theory of Allen and Feldman, in r²SCAN+rVV10 without spin, by our plane-wave PAW DFT code. That relaxed the cell's atoms again at its volume, to 0.003 eV/Å, and found its force constants by perturbation theory, at 500 eV and Γ. They were interpolated to 4×4×4 wavevectors, with the long-ranged forces of the Born charges. A mode's diffusivity sums its couplings to the others by the heat flux, and we gave that sum's delta function a Gaussian's standard deviation of 1.2 meV, which is four spacings of the lower half of the modes. The modes have Bose–Einstein statistics, and the structure is frozen at every temperature. Anharmonicity, the long free paths of sound waves, any electrons' heat and a film's interfaces are left out.", "known_error": "It usually reads low, and it failed its check on films. For about 55 bulk oxide glasses at room temperature, it gave a median 0.8 of the measured value, and 0.65 to 1.1 for eight in ten. About a quarter of those were measured as diffusivities, which we multiplied by our own heat capacities. For 19 oxide and nitride films the median was 0.8 too, but that range was 0.5 to 1.6, and it predicted the changes between one laboratory's films no better than assuming none. In–Zn and In–Ga–Zn oxides read 0.45 to 0.75, and no oxide of Hf or Zr could be checked. Other temperatures are nearly unchecked, and the cold values can be much lower still, as Si₃N₄'s was at 100 K.", "at_300_k_w_per_m_k": 0.891, "along_x_y_and_z_at_300_k_w_per_m_k": [0.922, 0.867, 0.884], "by_temperature_w_per_m_k": {"100 K": 0.419, "150 K": 0.591, "200 K": 0.723, "250 K": 0.82, "300 K": 0.891, "400 K": 0.98, "500 K": 1.03, "600 K": 1.06}}, "dielectric_response": {"method": "Perturbation theory in r²SCAN+rVV10 by our DFT code, on a shifted 2×2×2 mesh, with the ions' part from the harmonic modes at Γ. One soft mode can dominate that part in a cell.", "known_error": "These weren't themselves checked against measurements. In 356 oxide cells both constants were a median 2% above those of a method in VASP, whose static constant erred by about 25% against measured oxides. That one was 1.6 to 1.8 times too high for five of nine films with much La or Zr, and only 0.4 to 0.6 of the four highest measured constants, those of Nb₂O₅, SrTa₂O₆, LaLuO₃ and a bismuth borate.", "electronic_dielectric_constant": 4.8, "static_dielectric_constant": 22.1, "mean_born_charges_e": {"Hf": 5.24, "Nb": 6.01, "O": -2.54}}, "run_times": ["r²SCAN+rVV10 relaxation, perturbation theory with a field and Allen–Feldman sums in our DFT code (98 atoms): 877 s on 16 vCPUs (AMD EPYC)."]}